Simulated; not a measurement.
{"formula": "W8Mo2Fe", "space_group": "C2/m", "property": "magnetic ground state among collinear orders", "method": {"name": "r²SCAN", "program": "dft", "known_error": "On metals of V to Ni other than oxides and halides in our tests, it told rightly whether a magnet has a net moment or is an antiferromagnet in 82 of 96, made strong magnets' net moments 14% too large on average, and gave moments to 13 of 22 that have no magnetic order. Its competing phases and elements may have used any of our builds. Put on one zero, their energies agreed within 0.13 meV per atom in nine of ten, but about one magnetic run in fifty ended in another state."}, "notes": ["The moments are spins alone, and a site's is that within a sphere whose radius is about 0.4 of its atom's shortest bond.", "A label such as W1 counts that element's sites, in the structure's order.", "The values with spin–orbit coupling rest on a further run, with no atom moved and the spins started along c. All the others leave it out.", "r²SCAN puts the magnetic metals Cr, Fe and Co too low in energy beside many of their compounds, so one that has been made can seem unstable, most of all where that element is among its competing phases.", "Plain r²SCAN's moments in the antiferromagnetic metals that we tested were about right where the measured ones are large, but 1 to 2 μB too high where those are about 2 μB or less. Plain r²SCAN also gives moments, small or large, to many metals that have no magnetic order."], "caution": "Some of these results are doubtful; see the notes after them.", "structure": {"cell": {"a": 16.002, "b": 3.157, "c": 7.017, "beta": 105.23}, "sites": [["W", "4i", 0.0904, 0, 0.4512], ["W", "4i", 0.1803, 0, 0.9081], ["W", "4i", 0.3651, 0, 0.8209], ["W", "4i", 0.4556, 0, 0.2698], ["Mo", "4i", 0.2726, 0, 0.3631], ["Fe", "2a", 0, 0, 0]], "relaxed_in": "r²SCAN", "starting_structure": "a calculated one from the Alexandria database"}, "values": {"magnetic_order": "antiferromagnetic", "kind_of_order_is_decided_in_this_method": true, "net_moment_μB_per_formula_unit": 0.0, "site_moments_μB": {"W1": [0.05, -0.05], "W2": [0.04, -0.04], "W3": [0.05, -0.05], "W4": [0.05, -0.05], "Mo": [0.08, -0.08], "Fe": [2.68, -2.68]}, "with_spin_orbit": {"sizes_of_spin_moments_μB": {"Fe": 2.68}}, "without_it_on_the_same_k_points": {"sizes_of_spin_moments_μB": {"Fe": 2.68}}, "list_of_orders": [{"order": "the ground state's order (spins opposed in none of the Fe–Fe pairs at 3.16 Å, none at 7.02 Å and all at 8.16 Å)", "energy_meV_per_magnetic_atom": -23}, {"order": "spins opposed in half of the Fe–Fe pairs at 3.16 Å, all at 7.02 Å and 3/4 at 8.16 Å", "energy_meV_per_magnetic_atom": -13.9}, {"order": "spins opposed in all of the Fe–Fe pairs at 3.16 Å, all at 7.02 Å and half at 8.16 Å", "energy_meV_per_magnetic_atom": -8.9}, {"order": "spins opposed in half of the Fe–Fe pairs at 3.16 Å, none at 7.02 Å and 3/4 at 8.16 Å", "energy_meV_per_magnetic_atom": -4.6}, {"order": "parallel spins", "energy_meV_per_magnetic_atom": 0}]}, "ground_state": {"method": "r²SCAN", "program": "dft", "energy_above_hull_meV_per_atom": 73}, "notes_on_the_results": {"notes": ["By their coarse meshes of k-points, the list's energies can be several meV off.", "Spins are parallel out to 7.69 Å, and opposed in all of the Fe–Fe pairs at 8.16 Å and in all at 9.29 Å. The spins form alternating (100) layers, 7.7 Å apart.", "This is the lowest state found from nine collinear starts. The list's distances and energies, per Fe, are from rougher runs with fewer k-points, on the structure relaxed from parallel spins. With the two compared states relaxed and with the full k-points, this state lies 21 meV per Fe below parallel spins. The list leaves out further states, from +5.4 up.", "By our own fit to the orders' energies, the couplings compete. So a non-collinear order, which this search leaves out, is likely to be lower."]}}